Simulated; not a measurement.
{"formula": "Sc2HfIn", "space_group": "P2_1/m", "property": "relaxed structure and formation energy", "method": {"name": "r²SCAN", "program": "dft", "known_error": "On alloys and other crystals with few anions or none in our tests, it missed measured formation enthalpies by 0.05 eV per atom and volumes by 1.5% on average. Its competing phases and elements may have used any of our builds. Put on one zero, their energies agreed within 0.13 meV per atom in nine of ten, but about one magnetic run in fifty ended in another state."}, "notes": ["A learned potential took the relaxation's first steps, and DFT finished it. No distortion of lower symmetry was looked for, except any that an order of spins or orbitals brings, so the crystal may be unstable against one.", "The values with spin–orbit coupling rest on a further run, with no atom moved and the spins started along c. All the others leave it out.", "The hull is built from a list of measured and predicted phases of these elements, in the same method. Most of those were relaxed by a learned potential and then loosely by DFT, which in a few left the potential's cell as it was.", "In our tests the cohesive energies of 22 transition metals missed by 0.4 eV per atom on average, and a compound carries its elements' errors in proportion.", "The states at the Fermi level are averaged over about 0.1 eV.", "A label such as Sc1 counts that element's sites, in the structure's order.", "The formation energy is relative to hcp Sc (ferromagnetic in r²SCAN, unlike the real metal; the moments lower that metal by about 40 meV per Sc atom), hcp Hf and tetragonal In.", "Our list of phases has no other structure of this formula, so none was compared.", "r²SCAN can give a metal moments that are too large, or that the real one lacks, and can choose the wrong order."], "caution": "Some of these results are doubtful; see the notes after them.", "values": {"formation_energy_eV_per_atom": -0.267, "energy_above_hull_meV_per_atom": 91, "cohesive_energy_eV_per_atom": 4.47, "band_gap_eV": 0.0, "states_at_fermi_level_per_eV_per_atom": 0.55, "unenhanced_sommerfeld_coefficient_mJ_per_K2_per_mol_of_atoms": 1.3, "density_g_per_cm3": 7.03, "volume_Å3_per_atom": 22.64, "magnetic_order": "ferromagnetic", "kind_of_order_is_decided_in_this_method": false, "net_moment_μB_per_formula_unit": 1.06, "formation_energy_with_spin_orbit_eV_per_atom": -0.269, "band_gap_with_spin_orbit_eV": 0.0, "states_at_fermi_level_with_spin_orbit_per_eV_per_atom": 0.55, "dimensions_of_bonding": 3, "is_polar": false, "nearest_neighbours_Å": {"Hf–Hf": 2.97, "Sc–In": 3.02, "Sc–Hf": 3.05}, "neighbours": {"Sc1": "4 In (1 at 3.02, 2 at 3.07 and 1 at 3.16 Å), 4 Hf (1 at 3.13, 1 at 3.22 and 2 at 3.25 Å) and 4 Sc (1 at 3.23, 2 at 3.26 and 1 at 3.41 Å) [anticuboctahedron]", "Sc2": "2 Hf at 3.05 and 3.13 Å, 6 Sc at 3.10 to 3.41 Å and 4 In (2 at 3.17, 1 at 3.18 and 1 at 3.27 Å) [anticuboctahedron]", "Hf": "2 Hf at 2.97 Å, 6 Sc at 3.05 to 3.25 Å and 4 In (1 at 3.18, 2 at 3.21 and 1 at 3.43 Å) [anticuboctahedron]", "In": "8 Sc at 3.02 to 3.27 Å and 4 Hf (1 at 3.18, 2 at 3.21 and 1 at 3.43 Å) [anticuboctahedron]"}, "lowest_mixture_of_other_formulas": [{"formula": "Sc2In", "space_group": "P6_3/mmc", "share_of_atoms": 0.75, "formation_energy_eV_per_atom": -0.477, "structure_is_from": "the Materials Project"}, {"formula": "Hf", "share_of_atoms": 0.25}], "energy_above_that_mixture_meV_per_atom": 91}, "structure": {"cell": {"a": 5.732, "b": 5.115, "c": 6.176, "beta": 90.51}, "sites": [["Sc", "2e", 0.1379, 0.25, 0.2661], ["Sc", "2e", 0.6532, 0.25, -0.0055], ["Hf", "2e", 0.6314, 0.25, 0.4883], ["In", "2e", 0.1589, 0.25, 0.755]], "relaxed_in": "r²SCAN", "before_relaxation": {"source": "a calculated one from the Alexandria database", "space_group": "P2_1/m", "cell": {"a": 5.756, "b": 5.087, "c": 6.211, "beta": 90.06}, "sites": [["Sc", "2e", 0.1405, 0.25, 0.271], ["Sc", "2e", 0.6558, 0.25, 0.0033], ["Hf", "2e", 0.6245, 0.25, 0.4987], ["In", "2e", 0.1572, 0.25, 0.7597]]}}, "notes_on_the_results": {"notes": ["The magnetic order is undecided, since the lowest states are too close to rank with confidence."]}, "run_times": {"relaxation_and_ground_state": ["The learned potential PET-MAD, first guess at the structure, which DFT may not use (8 atoms): 12 s on 4 vCPUs (AMD EPYC).", "r²SCAN single point, 2 runs (8 atoms): 23 s (48 k-points, spin-polarised) and 30 s (240 k-points, light settings) on 4 vCPUs (Intel Xeon).", "r²SCAN single point, 33 runs (spin-polarised): from 10 s (8 atoms, 240 k-points, light settings) to 1.8 min (16 atoms, 288 k-points) on 16 vCPUs (Intel Xeon), summing to 21 min.", "r²SCAN relaxation, 6 runs (spin-polarised): from 34 s (8 atoms, 224 k-points, 6 steps) to 3.3 min (16 atoms, 288 k-points, 4 steps) on 16 vCPUs (Intel Xeon), summing to 9.4 min.", "r²SCAN single point with band energies (8 atoms, 576 k-points, bands at 353 k-points, spin-polarised): 52 s on 16 vCPUs (Intel Xeon).", "r²SCAN single point with density of states (8 atoms, 108 k-points, 864-point k-mesh for the density of states, spin-polarised): 23 s on 16 vCPUs (Intel Xeon).", "r²SCAN+SOC single point with density of states (8 atoms, 108 k-points, 864-point k-mesh for the density of states): 2.4 min on 16 vCPUs (Intel Xeon).", "Together these used 9.1 vCPU-hours."]}}